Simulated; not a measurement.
{"formula": "LaCu11Al", "space_group": "C2/m", "property": "Bader charges", "method": {"name": "r²SCAN, with Bader's analysis of the density", "program": "our DFT code", "known_error": "In our tests on over 100 crystals, our DFT code's and VASP's mean charges of an element differed by 0.01 e in the median, and by about 0.3 e at most, in perchlorates, where our DFT code's match a calculation with all the electrons."}, "notes": ["Sites are numbered by element in the order of the structure's list, and are given only where an element's atoms differ by 0.05 e or more.", "A Bader charge is not an oxidation state: in a salt it's usually smaller, and in an alloy it also counts how the atoms share the space.", "Our own script averages the atoms' charges, and gives any maximum of the density on a bond between two like atoms of a non-metal or metalloid to those atoms.", "Electrons between the atoms, as in an electride, count as an atom's unless the density has a maximum there."], "structure": {"cell": {"a": 4.828, "b": 11.835, "c": 6.636, "beta": 110.93}, "sites": [["La", "2a", 0, 0, 0], ["Cu", "2c", 0, 0, 0.5], ["Cu", "4e", 0.25, 0.25, 0], ["Cu", "8j", 0.1146, 0.383, 0.2324], ["Cu", "8j", 0.1715, 0.1799, 0.3549], ["Al", "2d", 0, 0.5, 0.5]], "relaxed_in": "r²SCAN", "starting_structure": "a calculated one from the Alexandria database"}, "values": {"mean_charges_e": {"La": 1.53, "Cu": -0.28, "Al": 1.58}, "charges_of_unlike_sites_e": {"Cu1": -0.67, "Cu2": -0.17, "Cu3": -0.38, "Cu4": -0.15}, "mean_basin_volumes_Å3": {"La": 19.9, "Cu": 13.6, "Al": 7.4}}, "ground_state": {"method": "r²SCAN", "program": "our DFT code", "energy_above_hull_meV_per_atom": 40, "magnetic_order": "none"}, "run_times": {"this_property": ["Our DFT code, r²SCAN single point with Bader charges (13 atoms, 600 k-points): 27 s on 16 vCPUs (AMD EPYC)."]}}